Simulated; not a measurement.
{"material": "amorphous Al₅₉P₂₃Si₁₈ oxide", "family": "silicate glasses and oxynitrides", "design": {"base": "Al", "second": "Si", "second_percent": 18, "third": "P", "third_percent": 23, "fourth": null, "fourth_percent": 0, "nitrogen": 0}, "nominal_atomic_percent": {"Al": 20.92, "O": 64.54, "P": 8.16, "Si": 6.38}, "method": "One cell of this glass, which learned potentials quenched from the melt and DFT then relaxed. One cell's values scatter about the glass's. Springs kept the hot anions from pairing. So fast a quench leaves more disorder than a real glass has, and the composition may really crystallise or unmix. VASP then calculated the cells in r²SCAN+rVV10 at one k-point, without spin. A learned potential proposes how the ions follow a strain or a field, and directions in which it slides are pinned. That can leave one cell's modulus a fifth too high. The moduli are Voigt's averages, an upper bound. Neighbours are counted within 1.32 times the cation's usual distance to its three nearest anions, and their means are over the cations. The mean bond length averages each kind of bond's median. The formation energy is from the elements' crystals and molecules, with no correction. The electrons' responses are plain r²SCAN's. The spectrum is of independent electrons on a finer mesh, with the empty bands raised by HSE06's shift. Tauc's line is fitted where α is 30,000 to 200,000 per cm, and no gap is given where it ends well below the cells' lowest transitions. The index is at 633 nm, from ε∞ in a finite field, with that spectrum's dispersion.", "check_against_measurements": {"summary": "Against measurements on dense films and bulk glasses of oxides and oxynitrides, this method's mean error, and its root-mean-square error in a change, were: density 1% low and 5% (45 cases); Young's modulus 18% low and 21% (29 cases); index 1% high and 3% (34 cases); dielectric constant κ 3% low and 37% (76 cases); Tauc gap 13% low and 23% (31 cases, and 1 with no value). Over amorphous materials of all sorts, they were 1% high and 2% for 50 bond lengths, and 1% high and 13% for 53 coordination numbers. No formation energy or thermal conductivity was compared.", "properties": {"density": {"bar": "met", "least_change_taken_as_resolved": "12%"}, "Young's modulus": {"bar": "missed, with an error in a change of 21% (23% among films), against a bar of 11% and 64% for predicting no change", "least_change_taken_as_resolved": "26%"}, "refractive index": {"bar": "missed, with an error in a change of 4.1% among films, against a bar of 3.5% and 19% for predicting no change", "least_change_taken_as_resolved": "7%"}, "dielectric constant κ": {"bar": "missed, with an error in a change of 37% (45% among films), against a bar of 15% and 90% for predicting no change", "least_change_taken_as_resolved": "45%"}, "Tauc gap": {"bar": "missed, with an error in a change of 23%, against a bar of 9% and 39% for predicting no change", "least_change_taken_as_resolved": "26%"}, "mean bond length": {"bar": "missed, with an error in a change of 2.7% among films, against a bar of 2% and 22% for predicting no change", "least_change_taken_as_resolved": "4%"}, "mean coordination number": {"bar": "missed, with an error in a change of 13% (15% among films), against a bar of 10% and 69% for predicting no change", "least_change_taken_as_resolved": "17%"}}}, "atoms_in_the_cell": {"Al": 20, "O": 62, "P": 8, "Si": 6}, "density_g_per_cm3": 2.691, "youngs_modulus_gpa": 92.452, "mean_coordination": 4.265, "mean_bond_length_angstrom": 1.699, "formation_energy_ev_per_atom": -2.959, "static_dielectric_constant": 6.553, "refractive_index": 1.562, "tauc_gap_ev": 6.629, "bulk_modulus_gpa": 69.217, "shear_modulus_gpa": 36.188, "electronic_dielectric_constant": 2.412, "hse06_gap_between_levels_at_gamma_ev": 6.091, "failures": [], "structure_from_the_learned_potential": {"cubic_cell_side_angstrom": 10.624, "positions_angstrom": {"Al": [[6.356, 3.704, 1.562], [6.408, 3.414, 9.209], [7.006, 1.499, 3.979], [7.38, 0.693, 1.453], [9.652, 5.023, 9.902], [8.365, 9.036, 3.502], [2.014, 4.042, 4.364], [1.489, 6.217, 0.011], [10.586, 7.09, 7.508], [5.691, 10.225, 6.206], [1.502, 9.38, 7.225], [0.814, 3.357, 1.377], [7.994, 1.145, 7.148], [6.37, 7.32, 5.295], [4.991, 5.166, 6.817], [3.864, 0.64, 8.036], [5.079, 8.649, 8.961], [7.555, 8.449, 7.823], [1.724, 1.504, 3.743], [6.986, 6.094, 10.157]], "O": [[4.753, 6.616, 5.226], [2.941, 8.191, 3.934], [6.151, 10.438, 0.547], [10.215, 0.745, 9.171], [2.626, 10.151, 8.144], [7.023, 4.295, 0.049], [1.008, 10.233, 5.816], [6.632, 7.773, 9.16], [7.32, 7.796, 4.014], [0.026, 6.487, 5.865], [6.515, 8.649, 6.459], [5.219, 1.888, 4.2], [0.499, 4.79, 0.412], [0.084, 1.094, 4.144], [9.556, 3.159, 9.685], [0.383, 1.806, 0.611], [4.817, 3.744, 5.78], [2.642, 0.149, 3.384], [0.725, 3.943, 5.468], [4.707, 9.786, 4.862], [0.059, 6.018, 8.864], [0.521, 7.535, 0.589], [7.223, 2.216, 8.238], [7.458, 4.573, 2.671], [4.801, 4.471, 1.857], [1.593, 3.066, 2.937], [8.252, 2.776, 4.21], [8.019, 5.251, 8.811], [9.437, 5.027, 4.026], [2.692, 5.532, 4.022], [8.237, 10.08, 8.072], [3.417, 1.917, 9.09], [9.019, 4.581, 6.553], [3.789, 0.791, 0.735], [9.181, 8.995, 10.203], [9.143, 8.492, 2.072], [5.392, 6.422, 0.358], [9.413, 9.644, 4.839], [5.227, 2.647, 10.522], [4.547, 9.566, 2.239], [3.224, 5.519, 7.091], [2.727, 3.052, 0.581], [5.296, 10.198, 8.032], [8.695, 6.469, 0.241], [2.875, 2.491, 4.919], [4.394, 1.321, 6.479], [4.224, 9.124, 10.423], [8.578, 1.169, 0.301], [6.665, 2.092, 2.172], [2.944, 5.962, 1.081], [2.611, 6.561, 9.324], [9.663, 3.398, 2.167], [4.642, 6.783, 2.666], [5.478, 4.601, 8.375], [1.829, 7.613, 7.203], [10.596, 8.955, 8.03], [8.711, 7.207, 7.353], [7.621, 0.009, 3.063], [4.241, 7.623, 7.832], [6.983, 0.74, 5.738], [9.613, 1.012, 6.397], [6.702, 5.9, 6.436]], "P": [[4.383, 2.376, 5.348], [10.286, 0.177, 5.296], [9.819, 1.8, 10.298], [4.692, 10.128, 0.831], [3.754, 2.221, 10.543], [8.704, 3.9, 3.233], [4.417, 5.883, 1.413], [2.971, 6.774, 7.892]], "Si": [[8.083, 5.656, 7.265], [3.673, 9.613, 3.671], [10.184, 5.02, 5.489], [9.614, 9.871, 8.962], [3.687, 6.751, 4.005], [9.583, 7.825, 0.708]]}}, "structure_relaxed_by_dft": {"cubic_cell_side_angstrom": 10.632, "positions_angstrom": {"Al": [[6.348, 3.693, 1.549], [6.415, 3.419, 9.215], [7.002, 1.497, 3.981], [7.387, 0.691, 1.458], [9.659, 5.025, 9.916], [8.366, 9.048, 3.501], [2.015, 4.047, 4.361], [1.498, 6.213, 0.014], [10.589, 7.099, 7.518], [5.699, 10.223, 6.205], [1.505, 9.381, 7.227], [0.811, 3.357, 1.379], [7.998, 1.141, 7.153], [6.385, 7.316, 5.299], [4.998, 5.161, 6.803], [3.867, 0.649, 8.025], [5.079, 8.656, 8.969], [7.559, 8.453, 7.827], [1.725, 1.512, 3.743], [6.999, 6.11, 10.184]], "O": [[4.764, 6.619, 5.234], [2.941, 8.194, 3.937], [6.162, 10.437, 0.556], [10.204, 0.753, 9.181], [2.626, 10.17, 8.136], [7.023, 4.31, 0.048], [0.989, 10.231, 5.824], [6.634, 7.781, 9.167], [7.329, 7.803, 4.017], [0.014, 6.496, 5.872], [6.519, 8.648, 6.462], [5.222, 1.882, 4.198], [0.506, 4.79, 0.413], [0.088, 1.105, 4.156], [9.553, 3.165, 9.702], [0.383, 1.814, 0.604], [4.825, 3.751, 5.755], [2.636, 0.153, 3.393], [0.731, 3.954, 5.474], [4.701, 9.796, 4.871], [0.046, 6.028, 8.875], [0.531, 7.535, 0.593], [7.24, 2.211, 8.258], [7.46, 4.56, 2.664], [4.807, 4.483, 1.858], [1.587, 3.074, 2.937], [8.258, 2.767, 4.205], [8.023, 5.267, 8.83], [9.431, 5.014, 4.037], [2.7, 5.534, 4.024], [8.239, 10.088, 8.07], [3.461, 1.914, 9.108], [9.024, 4.587, 6.567], [3.818, 0.793, 0.739], [9.196, 8.987, 10.194], [9.156, 8.523, 2.066], [5.401, 6.434, 0.362], [9.414, 9.667, 4.825], [5.24, 2.668, 10.556], [4.538, 9.573, 2.24], [3.234, 5.527, 7.079], [2.735, 3.04, 0.587], [5.29, 10.2, 8.026], [8.706, 6.477, 0.254], [2.884, 2.498, 4.904], [4.393, 1.338, 6.477], [4.23, 9.136, 10.432], [8.592, 1.172, 0.319], [6.667, 2.089, 2.172], [2.959, 5.98, 1.073], [2.606, 6.514, 9.317], [9.672, 3.411, 2.167], [4.646, 6.788, 2.671], [5.476, 4.581, 8.359], [1.828, 7.611, 7.224], [10.601, 8.964, 8.024], [8.716, 7.215, 7.365], [7.612, 0.005, 3.071], [4.231, 7.627, 7.857], [6.983, 0.741, 5.745], [9.612, 1.006, 6.397], [6.708, 5.907, 6.448]], "P": [[4.389, 2.382, 5.34], [10.29, 0.18, 5.296], [9.819, 1.806, 10.31], [4.703, 10.131, 0.837], [3.772, 2.22, 10.563], [8.703, 3.893, 3.231], [4.426, 5.893, 1.416], [2.972, 6.766, 7.896]], "Si": [[8.088, 5.662, 7.282], [3.667, 9.623, 3.676], [10.187, 5.022, 5.496], [9.619, 9.88, 8.96], [3.693, 6.757, 4.014], [9.599, 7.835, 0.711]]}}, "run_times": ["melt and quench on the learned potential PET-MAD-S 1.6 (with VASP's single points, to correct its pressure), 6 runs (96 to 104 atoms): 4,772 to 5,291 s each on 4 vCPUs (Intel Xeon).", "r²SCAN+rVV10 relaxation in VASP, 6 runs (96 to 104 atoms): 235 to 337 s each on 16 vCPUs (AMD EPYC).", "r²SCAN response to a field in VASP, 4 runs (96 to 104 atoms): 905 to 1,667 s each on 16 vCPUs (AMD EPYC).", "r²SCAN+rVV10 force constants in VASP, 4 runs (96 to 104 atoms): 578 to 780 s each on 16 vCPUs (AMD EPYC).", "r²SCAN+rVV10 elastic constants in VASP, 6 runs (96 to 104 atoms): 615 to 1,275 s each on 16 vCPUs (AMD EPYC, Intel Xeon).", "HSE06 levels in VASP, 4 runs (96 to 104 atoms): 124 to 223 s each on 16 vCPUs (AMD EPYC).", "r²SCAN optical spectrum in VASP, 4 runs (96 to 104 atoms): 326 to 552 s each on 16 vCPUs (AMD EPYC).", "r²SCAN response to a field in VASP (again, by damped steps, as the Born charges had missed their sum rule) (96 atoms): 1,561 s on 16 vCPUs (AMD EPYC)."]}